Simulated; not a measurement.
{"formula": "BaSn2", "space_group": "P-3m1", "property": "plasma frequency and Fermi velocity", "method": {"name": "r²SCAN", "program": "The DFT code and BoltzTraP2 26.3.1", "known_error": "In our tests on 28 metals, its plasma frequencies missed the measured ones by 13% in the median and were mostly too high, most of all in the magnets Fe and FeSn, at 1.7 and 2.6 times the measured."}, "caution": "Some of these results are doubtful; see the notes after them.", "values": {"plasma_frequency_eV": null, "rms_fermi_velocity_1e5_m_per_s": null, "resistivity_times_mean_free_path_1e-16_ohm_m2": null}, "structure": {"cell": {"a": 4.705, "c": 5.623}, "sites": [["Ba", "1a", 0, 0, 0], ["Sn", "2d", "1/3", "2/3", 0.3972]], "relaxed_in": "r²SCAN", "starting_structure": "a measured one from the Crystallography Open Database"}, "ground_state": {"method": "r²SCAN", "program": "dft", "energy_above_hull_meV_per_atom": 0, "magnetic_order": "none"}, "notes_on_the_results": {"notes": ["BoltzTraP2 interpolated the bands from 1588 irreducible k-points. The sums over the Fermi surface are at 300 K, without spin–orbit coupling. The plasma frequency is Drude's, unscreened. All electrons are taken to have one mean free path λ, which isn't calculated. Correlations that make electrons heavier are left out. The figures below failed a check, so they are only a guide, and aren't given as values.", "The plasma frequency is 0.71 eV in the ab plane and 0.44 along c, with a root mean square of 0.64. The root-mean-square velocity is 3.95 × 10⁵ m/s.", "The resistivity times λ is 438 × 10⁻¹⁶ Ω m² in the ab plane and 1000 along c, with a harmonic mean of 543. A product of over 999 isn't given as a value, since it is only rough, and the k-mesh's noise can make it far too low.", "These figures aren't settled: between the two densest k-meshes that were used, the lowest, the middle and the highest plasma frequency differ by 0.09, 0.09 and 0.09 eV, and their root mean square by 14%.", "These figures fail our check of the slopes at some points, where the interpolated ones are about 18% too shallow.", "The remaining notes are on the crystal's structure and ground state.", "The ground state's bands, in r²SCAN, touch or overlap only slightly, and that functional can close a real gap."]}, "run_times": {"this_property": ["r²SCAN single point with band energies, 6 runs (3 atoms, 288 k-points): from 6 s (bands at 102 k-points) to 13 s (bands at 320 k-points) on 4 vCPUs, summing to 59 s.", "r²SCAN single point with band energies (3 atoms, 288 k-points, bands at 1,588 k-points): 18 s on 16 vCPUs (Intel Xeon).", "BoltzTraP2, band interpolation and Boltzmann transport, 4 runs (3 atoms, 3 bands): from 3 s (102 irreducible k-points) to 13 s (1,588 irreducible k-points) on 4 vCPUs (AMD EPYC), summing to 23 s.", "Together these used 10 vCPU-minutes."]}}